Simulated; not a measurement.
{"formula": "Nb3Au", "space_group": "Cmmm", "property": "optical response and colour of a metal", "method": {"name": "r²SCAN", "program": "dft", "known_error": "In our tests on 21 metals, its reflectance near 633 nm missed the measured one by 4 percentage points in the median, but by 19 to 28 in copper, TiN and AuAl₂, and in an earlier test by 38 in VN."}, "notes": ["The spectrum is that of independent particles, without local fields or spin–orbit coupling. The free electrons' damping isn't calculated, but taken as 0.1 eV. The transitions between bands are smeared by 0.1 eV, and their lifetimes, which would smooth peaks and dips, are left out.", "A reflectance is a flat surface's at normal incidence, and the colour is that of its mirror reflection in daylight. They and ε are means over polarisations. The film is free-standing and has that mean ε, and the sunlight is AM1.5G. The sphere is far smaller than the wavelength, and a value for a range is a mean over photon energy.", "r²SCAN puts the filled d bands of Au too high, so any transitions from them begin too low, in a true metal by some tenths of an eV.", "The lowest plasmon is taken as the first energy at which ε₁ rises through zero with an ε₂ under 2, or under 5 if that zero is sharp. The strongest peak of energy loss can lie far higher. Over 8 eV ε₁ often grazes zero, so the plasmon can be many eV wide, and another zero could have counted. Its energy hasn't been tested against measurement."], "structure": {"cell": {"a": 3.468, "b": 4.384, "c": 9.318}, "sites": [["Nb", "2a", 0, 0, 0], ["Nb", "4l", 0, 0.5, 0.2518], ["Au", "2d", 0, 0, 0.5]], "relaxed_in": "r²SCAN", "starting_structure": "a calculated one from the Alexandria database"}, "values": {"unscreened_plasma_energy_of_free_electrons_eV": 5.67, "least_unscreened_plasma_energy_over_polarisations_eV": 4.63, "polarisation_of_plasmon_and_onset": "along a", "lowest_plasmon_eV": 11.87, "interband_onset_eV": null, "reflectance_percent": {"450 nm": 57, "550 nm": 61, "633 nm": 66, "650 nm": 67}, "permittivity_at_633_nm": {"ε1": -10, "ε2": 25}, "interband_ε2": {"0.5 eV": 90, "0.75 eV": 70, "1 eV": 54, "1.25 eV": 45, "1.5 eV": 38, "2 eV": 24, "3 eV": 17, "5 eV": 14}, "plasmonic_quality_−ε1/ε2_at_633_nm": 0.4, "colour_CIELAB": {"L*": 83, "a*": 2, "b*": 4, "C*": 5}, "sunlight_absorbed_by_an_opaque_piece_percent": 33, "daylight_through_a_10_nm_film_percent": 19, "width_of_hyperbolic_range_eV": 0.0, "absorption_of_a_small_sphere_in_water_um2_per_um3": {"400 to 700 nm": 13, "700 to 1350 nm": 3.2}, "mean_interband_ε2_from_800_to_2500_nm": 57}, "ground_state": {"method": "r²SCAN", "program": "dft", "energy_above_hull_meV_per_atom": 26, "magnetic_order": "none"}, "notes_on_the_results": {"notes": ["The free electrons' plasma energy is 5.67 eV (6.3 along a, 6.0 along b and 4.6 along c). The plasmon is given for light polarised along a, where the crystal conducts best. With the transitions between bands, the lowest plasmon lies at 11.87 eV, where that polarisation's ε₁ rises through zero and ε₂, with the free electrons' part, is 1.6.", "For light polarised along a, the ε₂ of the transitions between bands is already over 1 at 0.3 eV, the lowest energy that is looked at, so no onset is given. A clear window, in which it stays under 1 just above the plasmon, is looked for only where the plasmon lies under 5 eV.", "The absorption of a small sphere of it in water has no strong, clear peak between 0.5 and 5 eV, but rises to 37 μm² per μm³ by 5 eV. The sphere's plasmon needs ε₁ near −3.5 and a small ε₂.", "From 4.47 eV to 4.55 eV, ε₁ is negative for one polarisation and positive for another, and that is the widest of several such stretches. But to count as hyperbolic it has to be larger in size than ε₂ in both, and no such range is 0.05 eV wide. Within that stretch it comes nearest at 4.52 eV, where ε is −3.3 + 15i along a, −4.1 + 16i along b and 0.15 + 13i along c.", "The remaining notes are on the crystal's structure and ground state.", "Another structure of this formula, a measured one (COD 1510254) in space group Pm-3n, lies 20 meV per atom below the crystal."]}, "run_times": {"this_property": ["r²SCAN single point with independent-particle optics (4 atoms, 1,024 k-points, 67 bands, k·p interpolation between the k-points): 2.1 min on 4 vCPUs (Intel Xeon)."]}}